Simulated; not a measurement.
{"formula": "Ti4Ni15Pd", "space_group": "P4/mmm", "property": "orbital make-up of the electronic states", "method": {"name": "r²SCAN, with Löwdin's projections of the states", "program": "our DFT code", "known_error": "In our tests on 61 crystals, our DFT code and VASP agreed within 0.05 eV on a centre and 1 point on a share nine times in ten, but another choice of orbitals often changes a share by 10 to 60% of itself, and typically moves a centre by 0.1 eV, or by 0.3 for an early metal's d and 0.7 for a metal's p."}, "notes": ["Our DFT code projects the states on free atoms' orbitals, made orthogonal by Löwdin's method, and our own script averages over energy, so counts and shares are approximate.", "A shell's centre is the mean energy of the middle 80% of its filled states, over all its element's atoms, and its marks are the means around their 10% and 90% points. Its count includes its share of the bonds, so a formally empty shell has one too.", "Energies are from the Fermi level, and states are counted down to −12 eV, or −17 for Ti 3d. A shell may have gaps between its marks, so its centre is a mean and needn't be a level. Weight in a distant band can pull a mark far out, and the centre too.", "Densities of states are of both spins, and are converged to about 5%, except beside narrow peaks and in dips. Those at the Fermi level are averaged over about 0.1 eV, so beside a steep edge they take in its tail.", "The rest of the states lies in shells that aren't named, such as most elements' outer s, or in no orbital, as between the atoms. Most metals' empty p shells aren't projected on, so their neighbours' counts and shares take in part of that weight.", "The remaining notes are on the crystal's structure and ground state.", "r²SCAN can give a metal moments that are too large, or that the real one lacks, and can choose the wrong order."], "caution": "The crystal's structure or ground state is in some doubt; see the notes after the results.", "structure": {"cell": {"a": 3.574, "c": 17.93}, "sites": [["Ti", "2g", 0, 0, 0.1996], ["Ti", "2g", 0, 0, 0.4002], ["Ni", "1c", 0.5, 0.5, 0], ["Ni", "2e", 0, 0.5, 0.5], ["Ni", "2h", 0.5, 0.5, 0.2027], ["Ni", "2h", 0.5, 0.5, 0.4009], ["Ni", "4i", 0, 0.5, 0.1033], ["Ni", "4i", 0, 0.5, 0.3017], ["Pd", "1a", 0, 0, 0]], "relaxed_in": "r²SCAN", "starting_structure": "a calculated one from the Alexandria database"}, "values": {"filled_shells": {"Ti 3d": {"electrons_per_atom": 3.0, "centre_eV": -2.89, "lower_mark_eV": -4.8, "upper_mark_eV": -1.0}, "Ni 3d": {"electrons_per_atom": 8.8, "centre_eV": -2.17, "lower_mark_eV": -3.9, "upper_mark_eV": -0.7}, "Pd 4d": {"electrons_per_atom": 9.4, "centre_eV": -3.37, "lower_mark_eV": -5.1, "upper_mark_eV": -0.7}}, "states_at_the_fermi_level_per_eV_per_atom": 0.54, "mean_states_per_eV_per_atom_in_ranges_from_the_fermi_level": {"−1.5 to 0 eV": 1.55, "−0.3 to 0 eV": 0.66, "0 to 0.3 eV": 0.38, "0 to 1.5 eV": 0.97}, "shares_at_the_fermi_level_percent": {"Ni 3d": 74, "Ti 3d": 8, "Pd 4d": 7, "the rest": 10}, "states_at_the_fermi_level_per_eV_per_atom_of_its_element": {"Ti 3d": 0.22, "Ni 3d": 0.54, "Pd 4d": 0.81}}, "ground_state": {"method": "r²SCAN", "program": "our DFT code", "energy_above_hull_meV_per_atom": 44, "magnetic_order": "ferromagnetic", "kind_of_order_is_decided_in_this_method": false}, "notes_on_the_results": {"notes": ["Within 1.5 eV of the Fermi level the density of states, per eV and atom and averaged over about 0.1 eV, is highest (2.64) at the lower end of that range. Within 1.5 eV of the Fermi level it is lowest (0.19) at +0.50 eV.", "The remaining notes are on the crystal's structure and ground state.", "The magnetic order is undecided, since the lowest states are too close to rank with confidence."]}, "run_times": {"this_property": ["Our DFT code, r²SCAN single point with density of states (20 atoms, 300 k-points, 1,296-point k-mesh for the density of states, spin-polarised): 2.8 min on 16 vCPUs (Intel Xeon)."]}}